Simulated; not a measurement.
{"formula": "SrGa2AlGe", "space_group": "Imm2", "property": "Bader charges", "method": {"name": "r²SCAN, with Bader's analysis of the density", "program": "our DFT code", "known_error": "In our tests on over 100 crystals, our DFT code's and VASP's mean charges of an element differed by 0.01 e in the median, and by about 0.3 e at most, in perchlorates, where our DFT code's match a calculation with all the electrons."}, "notes": ["Sites are numbered by element in the order of the structure's list, and are given only where an element's atoms differ by 0.05 e or more.", "A Bader charge is not an oxidation state: in a salt it's usually smaller, and in an alloy it also counts how the atoms share the space.", "Our own script averages the atoms' charges, and gives any maximum of the density on a bond between two like atoms of a non-metal or metalloid to those atoms.", "Electrons between the atoms, as in an electride, count as an atom's unless the density has a maximum there."], "values": {"mean_charges_e": {"Sr": 1.38, "Ga": -0.53, "Al": 1.06, "Ge": -1.39}, "charges_of_unlike_sites_e": {"Ga1": -0.87, "Ga2": -0.18}, "mean_basin_volumes_Å3": {"Sr": 19.6, "Ga": 22.5, "Al": 13.9, "Ge": 28.7}}, "structure": {"cell": {"a": 4.412, "b": 4.624, "c": 10.516}, "sites": [["Sr", "2a", 0, 0, 0], ["Ga", "2a", 0, 0, 0.3719], ["Ga", "2b", 0, 0.5, 0.7451], ["Al", "2b", 0, 0.5, 0.2501], ["Ge", "2a", 0, 0, 0.6164]], "relaxed_in": "r²SCAN", "starting_structure": "a calculated one from the Alexandria database"}, "ground_state": {"method": "r²SCAN", "program": "our DFT code", "energy_above_hull_meV_per_atom": 106, "magnetic_order": "none"}, "run_times": {"this_property": ["Our DFT code, r²SCAN single point with Bader charges (5 atoms, 864 k-points): 25 s on 4 vCPUs (AMD EPYC)."]}}